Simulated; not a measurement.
{"formula": "AgHgCdCl5", "space_group": "C2/c", "property": "electric field gradients and quadrupole couplings", "method": {"name": "r²SCAN+rVV10", "program": "dft", "known_error": "These runs use's own PAW data, which differ from the ground state's."}, "notes": ["The gradients are for atoms at rest. Vzz is the tensor's principal value of largest size. A coupling is the size of eQVzz/h, for the isotope's tabulated quadrupole moment Q (Stone, IAEA, INDC(NDS)-0833, 2021). A site's number counts its element's sites in the structure's order.", "Spin–orbit coupling is left out, which can move the gradients at and beside Hg. In our tests it moved some heavy elements' by next to nothing, and Bi's in Bi₂Se₃ by over half.", "We haven't compared a gradient at Hg with measurement, so the known error doesn't cover it.", "The remaining notes are on the crystal's structure and ground state.", "r²SCAN+rVV10 puts Cu's and Ag's filled d levels too high, so such a compound's gap is typically 1 to 2 eV too narrow, and can close."], "caution": "Some of these results are doubtful; see the notes after them.", "values": {"sites": {"Ag": {"Vzz_1e21_V_per_m2": 10.0, "asymmetry": 0.92}, "Hg": {"Vzz_1e21_V_per_m2": -35.1, "asymmetry": 0.4, "Vzz_axis": "towards a neighbouring Cl", "isotope": "201Hg", "quadrupole_coupling_size_MHz": 328, "highest_NQR_line_MHz": 168}, "Cd": {"Vzz_1e21_V_per_m2": -7.2, "asymmetry": 0.14}, "Cl1": {"Vzz_1e21_V_per_m2": -12.7, "asymmetry": 0.15, "isotope": "35Cl", "quadrupole_coupling_size_MHz": 25.1, "highest_NQR_line_MHz": 12.6}, "Cl2": {"Vzz_1e21_V_per_m2": -11.8, "asymmetry": 0.52, "isotope": "35Cl", "quadrupole_coupling_size_MHz": 23.4, "highest_NQR_line_MHz": 12.2}, "Cl3": {"Vzz_1e21_V_per_m2": 18.9, "asymmetry": 0.44, "isotope": "35Cl", "quadrupole_coupling_size_MHz": 37.3, "highest_NQR_line_MHz": 19.3}}}, "structure": {"cell": {"a": 10.068, "b": 9.818, "c": 9.911, "beta": 116.36}, "sites": [["Ag", "4e", 0, 0.0314, 0.25], ["Hg", "4e", 0, 0.4388, 0.25], ["Cd", "4c", 0.25, 0.25, 0], ["Cl", "4e", 0, 0.7805, 0.25], ["Cl", "8f", 0.111, 0.2224, 0.1576], ["Cl", "8f", 0.2035, 0.4809, 0.4925]], "relaxed_in": "r²SCAN+rVV10", "starting_structure": "a calculated one from the Alexandria database"}, "ground_state": {"method": "r²SCAN+rVV10", "program": "dft", "energy_above_hull_meV_per_atom": 79, "magnetic_order": "none"}, "notes_on_the_results": {"notes": ["Where the asymmetry is near 1, Vzz's sign and axis say little."]}, "run_times": {"this_property": ["r²SCAN+rVV10 single point with electric field gradients (16 atoms, 96 k-points): 47 s on 4 vCPUs (Intel Xeon)."]}}